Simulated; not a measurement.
{"film": "amorphous In–Ga–Zn oxide (In:Ga:Zn = 1:4:1)", "defect": "an oxygen vacancy", "method": "Plane-wave PAW DFT in VASP 6.6.1, with the potentials In_d, Ga_d_GW, Zn, O and H, at 450 eV, in a periodic amorphous cell of about 72 metal atoms, made self-consistent at the one k-point (¼, ¼, ¼). Each run begins with a rough one in PBEsol, which in a charged cell gives a BRMIX warning, as it starts from neutral atoms. Every run is a single point at a structure that r²SCAN relaxed in our DFT code, in a cell that a learned potential had quenched. A defect's structure is a minimum from a search about one site. It needn't be the lowest there, nor its charge the stable one. The cell has one defect for about 100 O, and a uniform background cancels any charge. Its O are matched to the perfect film's by the least movement, which also names any vacant site, and a distance from the defect is from the nearest of that site and its H. r²SCAN and LAK are meta-GGAs, and HSE06 is a screened hybrid. A quadrupole coupling, as NMR sees it, is C_Q = eQV_zz/h, where V_zz is the largest principal value in size of the electric field gradient at the nucleus, with the atoms at rest and no spin. η is that tensor's asymmetry, from 0 to 1, and near 1 the sign of C_Q means little. Q is 2.85783 for ²H, −25.58 for ¹⁷O, 772 for ¹¹⁵In, 107 for ⁷¹Ga and 122 for ⁶⁷Zn, in mb (Pyykkö, Mol. Phys. 116, 1328, 2018), the last good to 8%. The cores are frozen, so their polarisation is left out. The atoms described are any H, any hydroxyl's O, the nearest metal to any H on metal and, where electrons are trapped, the nearby metal or pair of metals whose spheres gain most s electrons in r²SCAN. Beside an H, those must also match the metals that hold the electrons in our DFT code. If that leaves no O or no metal, the most changed one is added, which is that within 4 Å whose 1s level the defect moves most, up or down. In, Ga and Zn count as bonded to O within 2.65, 2.35 and 2.5 Å, and to H within 2.45, 2.2 and 2.25, and H to O within 1.3.", "film's_making": "The film is modelled by 8 cubic, periodic and stoichiometric cells of 174 atoms, with no surface and no hydrogen of their own. A learned potential cooled each from a melt, at 10 K/ps from 1,900 to 700 K, at no pressure. r²SCAN relaxed the cells to zero pressure, though a cube keeps a shear stress of about 1 GPa, and aged them: it put a vacancy (neutral, and +2) or a proton at each O, or a hydride beside each metal atom, relaxed, undid that and relaxed again, and kept any form that was over 0.04 eV lower with no O–O or metal–metal bond. A wider search can still find lower ones. A sputtered or ALD film isn't made so, and its structure may differ.", "known_errors": "Against PySCF's r²SCAN with all electrons in 11 small molecules, the gradients at In, Ga and Zn were on average 10 to 12% too small with the usual potentials, and 2 to 4% with semicore ones, which free the next s and p shells. With either they were about 4% too small at O, and 3% too large at H. In four cells of amorphous InGaZnO₄, semicore potentials raised In's by 10%, Ga's by 9% and Zn's by 4%. No value here is corrected for that. In five defects' cells with the usual potentials, a cutoff of 600 eV or four k-points moved an element's in r²SCAN by under 1% on average. No larger cell was tried, and no second code has repeated a film.", "lab_check": "Against seven measured couplings of Zn, Ga and O in crystalline oxides and hydroxides, r²SCAN's median miss was 20%, which misses our bar of 15%, LAK's 20% and HSE06's 18%. r²SCAN's were 20 to 26% too small at three Ga, 43% at the one Zn, and up to 17% too large at three O. With semicore potentials, which we tried afterwards, its median miss was 18%. We found none at In or H, or in a film.", "series": "Quadrupole couplings: oxygen vacancies in amorphous In–Ga–Zn oxide (In:Ga:Zn = 1:4:1)", "cell": {"name": "cell 3, site 134", "atoms_with_no_defect": "In12 Ga48 Zn12 O102", "side_Å": 12.95, "film's_density_g/cm³": 5.53}, "charge": "0", "metals_about_the_vacant_site_in_the_perfect_film": "InGaZn", "atoms_within_4_Å_of_the_defect_or_described_below,_by_their_numbers_in_this_cell,_xyz_in_Å": "the vacant site: 0.00 0.00 0.00; In 3: 1.77 -1.05 1.01; Zn 64: -2.16 0.81 -0.17; O 132: -0.98 2.01 0.87; Ga 22: 1.10 1.08 -2.05; Ga 25: -0.29 1.12 2.35; O 77: 0.37 -0.57 -2.55; O 96: -2.10 -0.74 -1.49; O 141: 1.50 0.94 2.04; O 146: 2.56 0.20 -0.92; O 76: -1.52 -0.21 2.69; Zn 63: -1.42 -2.00 2.04; Ga 27: -1.55 -2.48 -1.33; O 73: 1.51 2.72 -1.18; O 166: -0.62 1.67 -2.81; Ga 51: -1.41 -0.09 -3.14; Zn 62: 0.03 3.45 -0.12; O 102: -1.60 -3.06 0.40; O 123: 0.15 -3.22 -1.68; Zn 69: 3.16 1.93 -0.20; O 149: -3.82 0.26 0.72; O 158: 0.27 -2.96 2.55; O 104: -3.12 1.87 -1.65", "about_this_form": ["In r²SCAN this form's highest filled level lies over the conduction edge or within 0.3 eV of it, so in a larger cell the band may take its electrons.", "The film doesn't go back once this defect is undone, so its changes include a lasting rearrangement."], "nuclei": [{"nucleus": "¹⁷O of atom 77", "is": "the most changed O within 4 Å", "neighbours_(and_how_many_O_each_metal_has)": "Ga at 1.86 Å (5 O), Ga at 1.87 Å (5 O), Ga at 1.94 Å (5 O)", "from_the_defect_Å": 2.64, "in_the_perfect_film": "Ga at 1.83 Å (4 O), Ga at 1.92 Å (5 O), Ga at 1.94 Å (5 O)", "moved_from_there_Å": 1.33, "in_the_perfect_film_in_r²SCAN": {"C_Q_MHz": 4.5, "η": 0.81}, "C_Q_MHz": {"r²SCAN": -3.84, "LAK": -3.71, "HSE06": -3.93}, "η": {"r²SCAN": 0.91, "LAK": 0.89, "HSE06": 0.94}}, {"nucleus": "¹¹⁵In of atom 3", "is": "a metal with a share of the trapped electrons", "neighbours": "O at 2.25, 2.30, 2.35 and 2.44 Å; nearest metal Zn at 3.21 Å", "from_the_defect_Å": 2.29, "in_the_perfect_film": "O at 2.14, 2.19, 2.20, 2.23, 2.23 and 2.44 Å; nearest metal Ga at 3.29 Å", "moved_from_there_Å": 0.22, "s_electrons_gained_in_r²SCAN": 0.32, "in_the_perfect_film_in_r²SCAN": {"C_Q_MHz": 158, "η": 0.52}, "C_Q_MHz": {"r²SCAN": 199, "LAK": 198, "HSE06": 208}, "η": {"r²SCAN": 0.33, "LAK": 0.4, "HSE06": 0.38}}], "other_atoms_within_4_Å": {"columns": "the atom (and its neighbours), its distance from the defect in Å, C_Q in MHz in the perfect film in r²SCAN, the same here in r²SCAN, LAK and HSE06, and η here in r²SCAN", "rows": ["Zn 64 (4 O) 2.31 -42.2 15.7 16.0 -16.2 0.95", "O 132 (GaZn2) 2.40 3.36 4.69 4.46 4.86 0.30", "Ga 22 (5 O) 2.57 15.3 -23.6 -23.9 -24.5 0.85", "Ga 25 (4 O) 2.62 15.9 25.6 25.6 26.3 0.29", "O 96 (Ga2Zn, was Ga3Zn) 2.68 2.64 5.20 4.89 5.37 0.35", "O 141 (InGa2) 2.70 5.45 4.83 4.46 5.00 0.65", "O 146 (InGa2Zn) 2.73 1.74 -1.88 -1.78 -1.98 0.58", "O 76 (Ga2Zn, was Ga2Zn2) 3.10 4.77 5.88 5.53 6.05 0.13", "Zn 63 (4 O) 3.19 18.7 -17.9 -18.3 -18.7 0.49", "Ga 27 (4 O, was 5 O) 3.21 24.4 -19.0 -18.9 -19.6 0.81", "O 73 (InGaZn2) 3.33 1.96 2.37 2.25 2.48 0.25", "O 166 (Ga3) 3.33 4.50 3.61 3.38 3.78 0.73", "Ga 51 (5 O) 3.44 -8.9 -17.4 -17.6 -18.0 0.80", "Zn 62 (4 O) 3.45 -10.9 -5.2 -5.3 -5.4 0.31", "O 102 (InGaZn) 3.48 4.93 4.25 3.94 4.47 0.63", "O 123 (InGa2Zn) 3.63 2.52 3.70 3.57 3.77 0.78", "Zn 69 (4 O) 3.71 23.5 22.9 23.2 23.4 0.92", "O 149 (GaZn2) 3.89 3.68 -4.40 -4.29 -4.48 0.60", "O 158 (InGaZn) 3.92 5.06 -4.78 -4.54 -5.13 0.67", "O 104 (Ga2Zn, was Ga3) 4.00 3.69 5.32 5.00 5.48 0.48"]}, "run_times": ["r²SCAN ground state, with core levels and field gradients, in VASP, 2 runs (173 to 174 atoms): 529 to 761 s each on 16 vCPUs (AMD EPYC, Intel Xeon).", "LAK ground state, with core levels and field gradients, in VASP (173 atoms): 867 s on 16 vCPUs (AMD EPYC).", "HSE06 ground state, with core levels and field gradients, in VASP (173 atoms): 3,170 s on 16 vCPUs (AMD EPYC)."]}